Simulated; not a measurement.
{"title": "the dangling bond of (*Si)(*SiH)₂Si• taking F from PF₅, on Si(110), with one H on each top Si atom", "sort": "a dangling bond's halogenation", "process": "chemical etching, by neutral molecules or atoms in a vacuum, with no ions, light or solvent", "equation": "(*Si)(*SiH)₂Si• + PF₅(g) → (*Si)(*SiH)₂SiF + PF₄(g)", "notation": "A star marks an atom that is bound to the rest of the solid, a dot a dangling bond, and (g) one molecule or atom in the gas.", "surface": "Si(110), with one H on each top Si atom. On the reacting Si atom, H was taken off, which leaves a dangling bond.", "molecules": ["PF₅, phosphorus pentafluoride"], "series": [{"series": "A dangling bond takes a halogen from a molecule (the surface: Si(110), with one H on each top Si atom; the site: 1; the atom's end groups: none; the atom's bonds to the solid: 3)", "what_changes": "the etchant", "here": "PF₅"}, {"series": "A dangling bond takes a halogen from a molecule (the etchant: PF₅; the atom's end groups: none; the atom's bonds to the solid: 3)", "what_changes": "the surface and its site", "here": "Si(110), with one H on each top Si atom; site 1; (*Si)(*SiH)₂Si"}], "method": {"slab": "The slab was cut from the bulk crystal, with 5 atomic layers and an H-capped back. The lowest layer and its H are held. For this record DFT relaxed all but the 24 held atoms of the slab's 83 (Si₆₀H₂₃), in a periodic cell of 11.53 by 10.87 Å at 90° (1.25 nm²) that is 27.5 Å high. The cell's sides and the held atoms' places were set beforehand, with our DFT code, another plane-wave PAW code.", "dft": "Plane-wave PAW DFT in VASP 6.6.1, with a cutoff of 500 eV, a 2×2 mesh of k-points shifted from Γ by 0.5 and 0.5 of a step, Gaussian smearing of 0.01 eV and a dipole correction. Each gas is one molecule in a box, at the same cutoff. The PAW datasets are VASP's F_GW_new, H_GW, P_h and Si, whose projectors are applied in real space on slabs. Structures were converged on r²SCAN+rVV10's own forces, to 0.03 eV/Å unless a doubt says otherwise, by our optimiser, in which a learned potential only chooses the next point. Each energy is then a single point from a fresh start, with its total moment held at a whole number. Where a closed shell on a slab had orbitals that polarise easily, or a narrow gap, a start with opposed moments was tried too, and a triplet if that won, if the gap was narrow or, in r²SCAN+rVV10, if one atom had filled and empty levels close together. A molecule with a small gap was tried at other total moments. Other methods began from r²SCAN+rVV10's moments, and on a slab kept an open shell's total. The lowest state is given, and that search can miss a lower one. The values in HSE06-D3(BJ), rev-vdW-DF2 and RPBE are such single points on r²SCAN+rVV10's structures, and not those methods' own minima or saddles. RPBE has no dispersion term, so can put a state that dispersion binds, as it does a large adsorbed molecule, far too high. Short launches in RPBE start each run, seed its spins, and print the charges of r²SCAN+rVV10's orbitals, which they then hold still. Their energies and forces, of which VASP can warn, aren't used. HSE06's exact exchange is on VASP's coarser grid (PRECFOCK = Fast), which by an estimate puts about 1% of such cases off by 0.02 to 0.05 eV, or over 10% of a small value.", "search": "Paths were searched with the potential PET-MAD (PET-MAD-S 1.6, learned from r²SCAN without spin), with D3(BJ) added. From 1 choice of reacting atoms it relaxed 112 poses with the bonds half made, tried to climb from 16 of them to saddles, and drove the bonds from 10 other starts, and found 15 paths, repeats included. 5 of the lowest paths were then tried in DFT. The record gives one that runs downhill from the gas if there is one, and otherwise the lowest, preferring those without side reactions. Each saddle has a negative curvature in DFT, and was followed down on both sides. A lower path, or another reaction altogether, may exist. Any barrier between the gas and the path's start wasn't searched for in DFT. Beside those counts, a second search from 38 new starts, with another learned potential, offered DFT two further paths. The path that is given came from it. The lowest product was also sought by a second search, from new starts.", "clusters": "A value “on a cluster” is the slab's in HSE06-D3(BJ), plus the named method's less HSE06-D3(BJ)'s on H9F5PSi4, which is cut from each structure around the reacting atoms, with H on its 7 cut bonds. A gas is its own cluster. Those runs are PySCF's, all-electron and scalar-relativistic (X2C), with density fitting and no counterpoise correction. The functionals are in x2c-TZVPPall with added diffuse functions, and the VV10 and rVV10 terms are evaluated on densities that were converged without them. Whatever the cluster leaves out, such as most of a molecule's binding by dispersion, stays the hybrid's. As a test of the cut, the change from r²SCAN+rVV10 to HSE06-D3(BJ) in the barrier differs by 0.04 eV between cluster and slab, or 8% of that value. In six steps of deposition, ωB97M-V's values on a cluster lay a mean 0.07 eV (6%) from its values on the whole slab in our DFT code, mostly binding more, and 0.19 eV (25%) for one adsorption.", "zero_point_terms": "They are harmonic, from the vibrations of 12 atoms at and around the reacting bonds, with all the others held. DFT's are from central differences of 0.03 Å, which soften the turning of an X–H, so that a free H₂'s or HF's reads up to about 200i cm⁻¹. "}, "known_errors": ["For five abstractions of H from silanes and germane by H or Br atoms in the gas, whose measured activation energies are 0.03 to 0.22 eV, r²SCAN+rVV10 and HSE06-D3(BJ) gave no barrier, and CCSD(T) on r²SCAN+rVV10's paths was 67% too low, so all missed our mark. These checks, and any counts of repeated searches, are from calculations in our DFT code, another code. The quickest 26 of 28 steps that were searched afresh in both codes had the same sort of outcome, though in one a search found only a part of the path. Their r²SCAN+rVV10 barriers and other energies differed by a mean 0.018 eV (under 2%), and by at most 0.05 eV but for two reaction energies (0.13 and 0.28 eV), whose searches probably found different products. The other 2 weren't compared.", "In a random 44 steps with a whole barrier, a harder search from another seed moved that by a mean 0.04 eV (3%), and lowered no highest saddle by over 0.05 eV, but in two it found only a barrier 0.3 or 0.5 eV (5 or 48%) higher. Of eight with a partial or stray path, it lowered one by 1.05 eV (75% of those barriers' mean). Of 11 with no barrier, it gave a saddle in one. ", "Energies are electronic ones, extrapolated to no smearing, with no zero-point, thermal or entropy terms and no spin–orbit coupling. They hold for this slab and coverage, and the slab's size wasn't varied for this case."], "doubts": ["Semilocal DFT spreads an unpaired electron too widely, which usually lowers a radical's barriers, and can remove them."], "reacting_bonds": {"mechanism_searched": "The reacting Si atom takes F from the molecule, whose rest leaves as a radical.", "site_and_mechanism": "directly", "bonds_to_form": ["Si49–F85"], "bonds_to_break": ["F85–P84"]}, "outcome": "One saddle was found on the path.", "values": [{"quantity": "barrier", "definition": "The energy of the saddle less that of the path's start.", "eV": {"r²SCAN+rVV10": 0.48, "HSE06-D3(BJ)": 0.61, "rev-vdW-DF2": 0.36, "RPBE": 0.53, "ωB97M-V on a cluster": 0.56}, "agreement": "The slab's 3 methods with dispersion span 0.25 eV, or 52% of r²SCAN+rVV10's value.", "zero_point_term_to_add_eV": {"r²SCAN+rVV10": -0.03}}, {"quantity": "saddle's energy from the gas", "definition": "The energy of the saddle less that of the reactants apart. It's negative where the saddle lies below the gas's level.", "eV": {"r²SCAN+rVV10": 0.29, "HSE06-D3(BJ)": 0.47, "rev-vdW-DF2": 0.14, "RPBE": 0.9, "ωB97M-V on a cluster": 0.47}, "agreement": "The slab's 3 methods with dispersion agree on the sign, and span 0.33 eV, or 114% of r²SCAN+rVV10's value. RPBE, without dispersion, has the same sign as r²SCAN+rVV10.", "zero_point_term_to_add_eV": {"r²SCAN+rVV10": -0.03}}, {"quantity": "reverse barrier", "definition": "The energy of the saddle less that of the path's end.", "eV": {"r²SCAN+rVV10": 0.8, "HSE06-D3(BJ)": 0.89, "rev-vdW-DF2": 0.78, "RPBE": 1.24, "ωB97M-V on a cluster": 0.95}, "agreement": "The slab's 3 methods with dispersion span 0.11 eV, or 14% of r²SCAN+rVV10's value.", "zero_point_term_to_add_eV": {"r²SCAN+rVV10": 0.02}}, {"quantity": "largest rise", "definition": "Each method's own largest rise from one state to a later one, between the reactants and the products, among the states that it calculated. In r²SCAN+rVV10 it's from the path's start to the saddle.", "eV": {"r²SCAN+rVV10": 0.48, "HSE06-D3(BJ)": 0.61, "rev-vdW-DF2": 0.36, "RPBE": 0.9, "ωB97M-V on a cluster": 0.56}, "agreement": "The slab's 3 methods with dispersion span 0.25 eV, or 52% of r²SCAN+rVV10's value.", "zero_point_term_to_add_eV": {"r²SCAN+rVV10": -0.03}}, {"quantity": "adsorption energy", "definition": "The energy of the path's start less that of the reactants apart. It's negative where the gas binds, before it reacts. Only places near the reacting sites were searched.", "eV": {"r²SCAN+rVV10": -0.2, "HSE06-D3(BJ)": -0.14, "rev-vdW-DF2": -0.22, "RPBE": 0.38, "ωB97M-V on a cluster": -0.08}, "agreement": "The slab's 3 methods with dispersion agree on the sign, and span 0.08 eV, or 40% of r²SCAN+rVV10's value. RPBE, without dispersion, has the opposite sign to r²SCAN+rVV10.", "zero_point_term_to_add_eV": {"r²SCAN+rVV10": 0.0}}, {"quantity": "reaction energy", "definition": "The energy of the products apart less that of the reactants apart. It's negative where the step releases energy. The surface after was relaxed from this path's end, and may not be in its lowest form.", "eV": {"r²SCAN+rVV10": -0.23, "HSE06-D3(BJ)": -0.16, "rev-vdW-DF2": -0.39, "RPBE": -0.43, "ωB97M-V on a cluster": -0.21}, "agreement": "The slab's 3 methods with dispersion agree on the sign, and span 0.23 eV, or 100% of r²SCAN+rVV10's value. RPBE, without dispersion, has the same sign as r²SCAN+rVV10.", "zero_point_term_to_add_eV": {"r²SCAN+rVV10": -0.06}}, {"quantity": "reaction energy before anything leaves", "definition": "The energy of the path's end less that of the reactants apart.", "eV": {"r²SCAN+rVV10": -0.51, "HSE06-D3(BJ)": -0.42, "rev-vdW-DF2": -0.64, "RPBE": -0.33, "ωB97M-V on a cluster": -0.48}, "agreement": "The slab's 3 methods with dispersion agree on the sign, and span 0.22 eV, or 43% of r²SCAN+rVV10's value. RPBE, without dispersion, has the same sign as r²SCAN+rVV10.", "zero_point_term_to_add_eV": {"r²SCAN+rVV10": -0.05}}, {"quantity": "desorption energy of what leaves", "definition": "The energy of the products apart less that of the path's end. It includes the surface's relaxation afterwards, and no barrier to it was searched for.", "eV": {"r²SCAN+rVV10": 0.29, "HSE06-D3(BJ)": 0.26, "rev-vdW-DF2": 0.26, "RPBE": -0.1, "ωB97M-V on a cluster": 0.28}, "agreement": "The slab's 3 methods with dispersion agree on the sign, and span 0.03 eV, or 10% of r²SCAN+rVV10's value. RPBE, without dispersion, has the opposite sign to r²SCAN+rVV10.", "zero_point_term_to_add_eV": {"r²SCAN+rVV10": -0.01}}], "rate_constants": {"about": "log₁₀ of rates in s⁻¹ over one saddle at one site, by harmonic transition-state theory. Each takes its method's energies, and r²SCAN+rVV10's quantum vibrations of the atoms that the zero-point terms cover, with those under 50 cm⁻¹ raised to that. The spread is that of the methods with dispersion. It isn't the whole error, since tunnelling, other paths, anharmonic motion and the other atoms' entropy are left out. None is given where a barrier is too low for the theory, or from a molecule that the method binds by under 3kT. They haven't been checked against measurements, and aren't rates of growth or etching.", "tables": [{"of": "From the gas over the saddle. It's for a free site and an ideal gas at 1 Torr, and holds while adsorbed molecules mostly desorb again. None is given where they would mostly fill the site.", "rates": [{"celsius": 25, "log10_per_second": {"r²SCAN+rVV10": -4.1, "HSE06-D3(BJ)": -7.1, "rev-vdW-DF2": -1.6, "RPBE": -14.5, "ωB97M-V on a cluster": -7.2}, "spread_in_decades": 5.6}, {"celsius": 250, "log10_per_second": {"r²SCAN+rVV10": -1.8, "HSE06-D3(BJ)": -3.5, "rev-vdW-DF2": -0.4, "RPBE": -7.7, "ωB97M-V on a cluster": -3.6}, "spread_in_decades": 3.2}, {"celsius": 600, "log10_per_second": {"r²SCAN+rVV10": -0.3, "HSE06-D3(BJ)": -1.4, "rev-vdW-DF2": 0.5, "RPBE": -3.9, "ωB97M-V on a cluster": -1.4}, "spread_in_decades": 1.9}]}, {"of": "From the path's start over the saddle. The molecule can desorb instead, so this doesn't rank gases by how readily they react.", "rates": [{"celsius": 25, "log10_per_second": {"r²SCAN+rVV10": 4.1, "HSE06-D3(BJ)": 2.1, "rev-vdW-DF2": 6.2, "RPBE": null, "ωB97M-V on a cluster": 3.0}, "spread_in_decades": 4.1}, {"celsius": 250, "log10_per_second": {"r²SCAN+rVV10": 7.5, "HSE06-D3(BJ)": 6.3, "rev-vdW-DF2": 8.7, "RPBE": null, "ωB97M-V on a cluster": null}}]}, {"of": "Backwards from the path's end over the saddle. The molecule can desorb instead, so this doesn't rank gases by how readily they react.", "rates": [{"celsius": 25, "log10_per_second": {"r²SCAN+rVV10": -2.6, "HSE06-D3(BJ)": -4.2, "rev-vdW-DF2": -2.3, "RPBE": null, "ωB97M-V on a cluster": -5.2}, "spread_in_decades": 2.9}, {"celsius": 250, "log10_per_second": {"r²SCAN+rVV10": 3.2, "HSE06-D3(BJ)": 2.3, "rev-vdW-DF2": 3.4, "RPBE": null, "ωB97M-V on a cluster": 1.7}, "spread_in_decades": 1.7}, {"celsius": 600, "log10_per_second": {"r²SCAN+rVV10": 6.3, "HSE06-D3(BJ)": 5.8, "rev-vdW-DF2": 6.4, "RPBE": null, "ωB97M-V on a cluster": 5.4}, "spread_in_decades": 1.0}]}]}, "notes": ["A separate search over sites and conformers found no product of this equation alone that lies more than 0.05 eV below this path's."], "states": {"about": "All of these are r²SCAN+rVV10's, unless a key names another method. An atom's number is its place in the cell, and a bonded neighbour is any atom within about 1.3 times the sum of the covalent radii, which at a saddle can be a mere contact. Energies count from the surface before the step, with any arriving gas far away. An imaginary wavenumber is from DFT's curvature along a direction that the optimiser's model gave, so its size is roughly a lower limit. Stiff vibrations are the harmonic ones above 1300 cm⁻¹, of the atoms around the reacting bonds alone. An atom's moment is that within its Voronoi cell. A slab's gap and edges are those of the whole thin slab at its k-points, surface states and underside included, so they aren't the material's own. Those points omit Γ, so they can overstate even the slab's gap, and serve only to compare states. Where a molecule has no bound empty level, its LUMO is a state of its box. The dipole is the whole cell's, and is positive where its positive end is on top. Bader's charges are left out where their basins were doubtful, and on a slab with covalent bonds between like atoms, where their signs can mislead. Hirshfeld's are on another scale, and are usually several times smaller. ", "in_order": [{"state": "the surface before the step", "is": "a minimum", "stiff_vibrations_per_cm": [2150, 2152], "bonded_neighbours_Å": {"Si49": "Si58 2.33, Si56 2.33, Si46 2.33"}, "hirshfeld_charges_e": {"Si49": 0.02}, "moments_muB": {"cell": 1.0, "Si49": 0.66}, "gap_eV": {"r²SCAN+rVV10": 1.21, "HSE06-D3(BJ)": 1.57}, "band_edges_from_the_vacuum_eV": {"r²SCAN+rVV10": {"highest_filled": -5.07, "lowest_empty": -3.87}, "HSE06-D3(BJ)": {"highest_filled": -5.28, "lowest_empty": -3.71}}, "dipole_e_Å": -0.01}, {"state": "the arriving gas", "is": "a molecule of PF₅", "lengths_Å": {"F85–P84": 1.54}, "bonded_neighbours_Å": {"P84": "F85 1.54, F88 1.54, F87 1.54, F89 1.58, F86 1.58", "F85": "P84 1.54"}, "hirshfeld_charges_e": {"P84": 0.65, "F85": -0.1}, "homo_lumo_gap_eV": {"r²SCAN+rVV10": 9.72, "HSE06-D3(BJ)": 10.9}}, {"state": "the path's start", "is": "a minimum", "energy_eV": -0.2, "lengths_Å": {"Si49–F85": 3.31, "F85–P84": 1.58}, "stiff_vibrations_per_cm": [2172, 2173], "bonded_neighbours_Å": {"Si49": "Si58 2.33, Si56 2.33, Si46 2.34", "P84": "F88 1.54, F85 1.58, F87 1.58, F86 1.58, F89 1.58", "F85": "P84 1.58"}, "hirshfeld_charges_e": {"Si49": 0.03, "P84": 0.57, "F85": -0.13}, "moments_muB": {"cell": 1.0, "Si49": 0.48}, "gap_eV": {"r²SCAN+rVV10": 0.94, "HSE06-D3(BJ)": 1.32}, "dipole_e_Å": -0.28}, {"state": "the saddle", "is": "a saddle", "energy_eV": 0.29, "lengths_Å": {"Si49–F85": 2.08, "F85–P84": 1.8}, "angles_deg": {"P84–F85–Si49": 84}, "imaginary_wavenumber_per_cm": 208, "stiff_vibrations_per_cm": [2169, 2170], "bonded_neighbours_Å": {"Si49": "F85 2.08, Si56 2.34, Si58 2.34, Si46 2.36", "P84": "F88 1.55, F87 1.57, F86 1.61, F89 1.61, F85 1.80", "F85": "P84 1.80, Si49 2.08"}, "hirshfeld_charges_e": {"Si49": 0.1, "P84": 0.5, "F85": -0.11}, "moments_muB": {"cell": 1.0, "P84": 0.31, "Si49": 0.16, "F85": 0.13}, "gap_eV": {"r²SCAN+rVV10": 1.09, "HSE06-D3(BJ)": 1.5}, "dipole_e_Å": -0.4}, {"state": "the path's end", "is": "a minimum", "energy_eV": -0.51, "lengths_Å": {"Si49–F85": 1.64, "F85–P84": 2.7}, "stiff_vibrations_per_cm": [2151, 2156], "bonded_neighbours_Å": {"Si49": "F85 1.64, Si46 2.34, Si58 2.35, Si56 2.35", "P84": "F88 1.55, F87 1.55, F86 1.61, F89 1.61", "F85": "Si49 1.64"}, "hirshfeld_charges_e": {"Si49": 0.16, "P84": 0.54, "F85": -0.18}, "moments_muB": {"cell": 1.0, "P84": 0.57, "F86": 0.16, "F89": 0.16}, "gap_eV": {"r²SCAN+rVV10": 1.7, "HSE06-D3(BJ)": 2.11}, "dipole_e_Å": -0.25}, {"state": "the surface after the step", "is": "a minimum", "lengths_Å": {"Si49–F85": 1.62}, "stiff_vibrations_per_cm": [2147, 2149], "bonded_neighbours_Å": {"Si49": "F85 1.62, Si58 2.34, Si56 2.34, Si46 2.35", "F85": "Si49 1.62"}, "hirshfeld_charges_e": {"Si49": 0.18, "F85": -0.19}, "gap_eV": {"r²SCAN+rVV10": 2.08, "HSE06-D3(BJ)": 2.51}, "band_edges_from_the_vacuum_eV": {"r²SCAN+rVV10": {"highest_filled": -5.45, "lowest_empty": -3.37}, "HSE06-D3(BJ)": {"highest_filled": -5.69, "lowest_empty": -3.18}}, "dipole_e_Å": -0.1}, {"state": "the leaving gas", "is": "a molecule of PF₄", "bonded_neighbours_Å": {"P84": "F88 1.55, F87 1.55, F89 1.61, F86 1.61"}, "hirshfeld_charges_e": {"P84": 0.54}, "moments_muB": {"molecule": 1.0, "P84": 0.6, "F86": 0.17, "F89": 0.17}, "homo_lumo_gap_eV": {"r²SCAN+rVV10": 2.87, "HSE06-D3(BJ)": 3.7}}]}, "structures": {"about": "Positions in Å of the reacting groups and the atoms that hold them, with the vacuum along +z. The minima and saddles are r²SCAN+rVV10's. The slab is periodic in its plane, so two bonded atoms may be printed a cell apart.", "the path's start": "Si46 5.76 2.71 12.99; Si49 5.77 4.19 14.80; Si56 3.81 5.45 14.88; Si58 7.72 5.45 14.88; P84 5.77 3.48 17.79; F85 5.77 1.98 17.28; F86 4.20 3.52 17.56; F87 5.77 5.06 17.81; F88 5.77 3.22 19.30; F89 7.33 3.52 17.55", "the saddle": "Si46 5.76 2.73 12.98; Si49 5.76 4.18 14.84; Si56 3.80 5.45 14.88; Si58 7.73 5.44 14.88; P84 5.76 3.65 17.40; F85 5.75 2.47 16.04; F86 4.16 3.65 17.31; F87 5.78 4.92 18.31; F88 5.76 2.52 18.47; F89 7.37 3.63 17.30", "the path's end": "Si46 5.76 2.71 12.93; Si49 5.77 4.11 14.82; Si56 3.83 5.43 14.87; Si58 7.70 5.44 14.87; P84 6.03 4.30 18.52; F85 5.78 3.10 16.11; F86 4.43 4.47 18.43; F87 6.18 5.02 19.88; F88 5.96 2.81 18.92; F89 7.61 4.25 18.20"}, "run_times": ["search for the step's paths with the learned potential PET-MAD and D3(BJ) (89 atoms): 945 s on 16 vCPUs (AMD EPYC).", "starts for a second search with the learned potential PET-MAD and D3(BJ) (89 atoms): 367 s on 8 vCPUs (AMD EPYC).", "searches for saddles and their ends with a learned potential, and not DFT (89 atoms): 54 s on one shared H100.", "single points on a second search's paths with the learned potential PET-MAD and D3(BJ) (89 atoms): 85 s on 4 vCPUs (AMD EPYC).", "search for the lowest product with the learned potential PET-MAD and D3(BJ) (89 atoms): 159 s on 16 vCPUs (AMD EPYC).", "first guesses at the step's saddles with the learned potential PET-MAD and D3(BJ) (89 atoms): 306 s on 16 vCPUs (AMD EPYC).", "relaxations with a learned potential, and not DFT (84 atoms): 5 s on one shared H100.", "checks of the proposed structures with the learned potential PET-MAD and D3(BJ) (89 atoms): 49 s on 8 vCPUs (AMD EPYC).", "single points of a molecule or a capped cluster in HSE06-D3(BJ), ωB97M-V, r²SCAN+rVV10, in a triple-zeta basis, in PySCF, 7 runs (5 to 19 atoms): 47 to 437 s each on 8 vCPUs (AMD EPYC, Intel Xeon)."]}